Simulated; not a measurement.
{"formula": "Mg2GeSiN4", "space_group": "Pmn2_1", "property": "point defect", "of": {"defect": "Mg vacancy"}, "method": {"name": "DD-RSH-CAM supercell at one k-point, with the atoms held where r²SCAN left them after a search in PBEsol, and corrected for its size", "program": "VASP 6.6.1, with our DFT code for the band gap and the permittivities, and pydefect 0.10.1 for the correction", "known_error": "This sort of defect wasn't checked systematically, but donors' levels deeper than 0.1 eV were 0.4 eV from measured ones on average, and anion vacancies' 0.2 eV."}, "notes": ["Charges from +4 to −2 were calculated, in a supercell of 64 atoms whose images lie 9.8 Å apart. There, at one mean-value k-point, away from Γ, VASP relaxed 39 defect structures with PBEsol, and then, with r²SCAN, the best at each charge that the defect held. A relaxation stops, often at its first step in the second functional, once it is predicted to gain under 4 meV more in the first or 8 meV in the second, and that gain is counted. One that runs out of steps may have up to 50 meV left. The size correction (after Kumagai and Oba) uses a static permittivity of 7.2 to 9.1 by axis.", "At a charge of 0 or above, the vacancy's holes can bond the anions around it in many ways. So further starting structures brought those anions together, or moved one towards the empty site. The most promising new structures, if any, were also relaxed in r²SCAN, and count where it finds them clearly lower. A still lower one isn't ruled out.", "The remaining notes are on the crystal's structure and ground state.", "The gap in r²SCAN is typically 20 to 30% too narrow, by our tests."], "caution": "Some of these results are doubtful; see the notes after them.", "values": {"host_band_gap_eV": 4.82, "stable_charges": null, "transition_levels": [{"charges": "+4/+2", "above_valence_band_eV": null, "below_conduction_band_eV": null}, {"charges": "+2/0", "above_valence_band_eV": null, "below_conduction_band_eV": null}, {"charges": "0/-1", "above_valence_band_eV": null, "below_conduction_band_eV": null}, {"charges": "-1/-2", "above_valence_band_eV": null, "below_conduction_band_eV": null}]}, "structure": {"cell": {"a": 6.137, "b": 5.701, "c": 5.083}, "sites": [["Mg", "4b", 0.2497, 0.1688, 0], ["Ge", "2a", 0, 0.3494, 0.4904], ["Si", "2a", 0, 0.657, 0.99], ["N", "2a", 0, 0.377, 0.1261], ["N", "2a", 0, 0.6393, 0.6487], ["N", "4b", 0.2395, 0.8121, 0.0858]], "relaxed_in": "r²SCAN", "starting_structure": "a calculated one from the Alexandria database"}, "ground_state": {"method": "r²SCAN", "program": "our DFT code", "energy_above_hull_meV_per_atom": 55, "magnetic_order": "none"}, "notes_on_the_results": {"notes": ["VASP then ran DD-RSH-CAM on eight of the defect's structures and on the perfect cell, with the atoms held. Those are the states that were stable in r²SCAN or might become so, and the hybrid hasn't tested any other charge. The valence-band top is the perfect cell's highest level, moved by r²SCAN's step from its k-point to the true top, and the gap of 4.8 eV is DD-RSH-CAM's by our DFT code. DD-RSH-CAM's share of exact exchange falls from 100% at short range to 23% at long range, which is the inverse of the crystal's electronic permittivity, and is half way between at 0.3 Å.", "The study in r²SCAN has these doubts. A separate search, for the crystal's neutral vacancies, which our DFT code relaxed from a learned potential's guesses, found this defect lower, with a formation energy at the valence-band top of 5.59 eV at a charge of 0. So which charges are stable isn't settled, nor is any level or energy that this undercuts. With the Fermi level at the valence-band top, Ge on Mg's site and a distant vacancy of Ge together cost 2.5 eV less, so there this vacancy may turn into such a pair. By this method a hole also traps itself in the perfect crystal, by perhaps 0.25 eV, so no more than the rest of its depth binds it to the defect. The hybrid ran only on its structures, so a level beside a charge of +4, +2, 0 and −1 isn't settled here either.", "As the Fermi level rises through the gap, the defect's charge seems to go from +4 to +2, then 0, then −1, then −2. (+4/+2) isn't settled, and came out 0.94 eV above the valence-band top and 3.88 eV below the conduction-band bottom. It takes more than one electron at once (negative U), and there the charge +3 lies 0.36 eV higher. (+2/0) isn't settled, and came out 1.05 eV above the valence-band top and 3.77 eV below the conduction-band bottom. It takes more than one electron at once (negative U), and there the charge +1 lies 2.72 eV higher. (0/−1) isn't settled, and came out 1.22 eV above the valence-band top and 3.60 eV below the conduction-band bottom. (−1/−2) isn't settled, and came out 2.54 eV above the valence-band top and 2.28 eV below the conduction-band bottom.", "Counting from the valence-band top, the study from r²SCAN's energies, in HSE06's gap of 4.0 eV, has (+4/+2) at 0.24 eV; (+2/0) at 0.42 eV; (0/−1) unsettled at 0.59 eV; (−1/−2) at 2.08 eV. That puts (+4/+2) 3.73 eV, (+2/0) 3.55 eV and (−1/−2) 1.89 eV below HSE06's conduction-band bottom. That study's energy at a charge of −1 isn't plain r²SCAN's, whose self-interaction tends to spread a carrier. The trapped hole's energy is taken from its orbital, as calculated in the same structure without that carrier. Not all of that study's levels are settled.", "At a charge of −2, its 4 nearest N (at first 2.03 to 2.11 Å away) move about 0.1 Å outwards. At a charge of −1, with one unpaired electron and 59% of the atoms' spin on one N, its 4 nearest N (at first 2.03 to 2.11 Å away) move about 0.1 Å outwards. At a charge of 0, its 4 nearest N (at first 2.03 to 2.11 Å away) move by up to 0.2 Å outwards and 0.4 Å inwards, and two N have formed a bond of 1.62 Å. At a charge of +2, one N atom nearby moves 1.0 Å, and then has 1 N at 1.27 Å, while one other N atom moves 1.0 Å. At a charge of +4, one N atom nearby moves 2.5 Å, into the empty site, and then has 3 N at 1.52 to 1.66 Å.", "At a charge of +2, DD-RSH-CAM leaves a force of 2.2 eV/Å, net of any in the perfect cell, on an atom, so that state might gain up to some tenths of an eV by relaxing. With self-interaction taken out, the study in r²SCAN traps a hole 2.08 eV from the valence-band top, at a charge of −1. Methods can differ by half an eV or more on such a carrier, even on one structure.", "At a charge of +4 it has in effect become N on Mg's site beside a vacancy of N. No barrier to that change was calculated, so a plain vacancy may persist, with other levels. Only the nearest neighbours are listed, so longer bonds may be left out."]}, "run_times": {"this_property": ["Our DFT code, r²SCAN DFPT permittivity and Born charges with their ground state (16 atoms, 54 k-points, further k-points of its own for the field's response): 25 s on 16 vCPUs (AMD EPYC).", "Our DFT code, RPA@r²SCAN dielectric matrix at one q-point with its ground state (16 atoms, 2 k-points, 742 empty bands, 150 eV screening cutoff): 12 s on 16 vCPUs (Intel Xeon).", "Our DFT code, DD-RSH-CAM single point (16 atoms, 36 k-points): 23 s on 16 vCPUs (AMD EPYC).", "Our DFT code, r²SCAN single point (16 atoms, 54 k-points): 10 s on 4 vCPUs (Intel Xeon 6975P-C).", "Our DFT code, HSE06 single point (16 atoms, 36 k-points): 36 s on 16 vCPUs (Intel Xeon).", "Our DFT code, r²SCAN single point with band energies (16 atoms, 108 k-points, bands at 4 k-points): 10 s on 4 vCPUs (AMD EPYC 9R45).", "Our DFT code, r²SCAN DFPT Γ-point phonons, permittivity and Born charges with their ground state (16 atoms, 54 k-points, further k-points of its own for the field's response): 78 s on 4 vCPUs (AMD EPYC 9R45).", "pydefect, finite-size charge corrections, 44 runs: 2 to 4 s each on 4 vCPUs, summing to 1.8 min.", "Its runs, timed or not, include those on the perfect crystal, and the semilocal search for the defect's structures."]}}